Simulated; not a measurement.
{"formula": "AlV3O9", "space_group": "C2/c", "property": "band gap under pressure", "method": {"name": "r²SCAN, from cells of slightly less and more volume with the shape and atoms relaxed, at 0 K", "program": "dft", "known_error": "In our tests of r²SCAN on nine mostly stiff crystals without moments, the gap's dE/d ln V was on average 1.0 eV from the measured one and its dE/dP 7 meV per GPa, though a soft crystal's error per GPa can be many times that."}, "notes": ["The remaining notes are on the crystal's structure and ground state.", "In our tests on thirteen oxides of pentavalent V, the gap in r²SCAN was from 13% narrower than the measured one to 30% wider, and more often wider."], "caution": "Some of these results are doubtful; see the notes after them.", "values": {"gap_slope_with_pressure_meV_per_GPa": 5.5, "gap_slope_with_log_volume_eV": -0.27, "least_direct_gap_slope_with_log_volume_eV": -0.12, "hydrostatic_bulk_modulus_GPa": 48.3}, "structure": {"cell": {"a": 13.834, "b": 6.854, "c": 9.838, "beta": 125.85}, "sites": [["Al", "4c", 0.25, 0.25, 0], ["V", "4e", 0, 0.4858, 0.25], ["V", "8f", 0.1248, 0.1031, 0.1823], ["O", "4a", 0, 0, 0], ["O", "8f", 0.0734, 0.3337, 0.1939], ["O", "8f", 0.1033, 0.3762, 0.9076], ["O", "8f", 0.1693, 0.0355, 0.8476], ["O", "8f", 0.2333, 0.1294, 0.1586]], "relaxed_in": "r²SCAN", "starting_structure": "a calculated one from the Alexandria database"}, "ground_state": {"method": "r²SCAN", "program": "dft", "energy_above_hull_meV_per_atom": 5, "band_gap_eV": 2.74, "magnetic_order": "none"}, "notes_on_the_results": {"notes": ["With 2% less and more volume (steps of 0.02 in ln V), and the shape and atoms relaxed, the pressure changes by +0.97 and −0.96 GPa, which is a bulk modulus of 48.3 GPa. Each 1% of volume changes a by 0.41%, b by 0.17% and c by 0.43%, and the angles too.", "The r²SCAN gap changes by +5 meV when squeezed and by −6 meV when stretched, so dE/d ln V is −0.27 eV and dE/dP is 5.5 meV per GPa.", "The least direct gap changes by +2 meV when squeezed and by −3 meV when stretched, so its dE/d ln V is −0.12 eV and its dE/dP is 2.5 meV per GPa.", "A slope of under 1 eV in the volume is within the method's error, so even its sign is unsure."]}, "run_times": {"this_property": ["r²SCAN relaxation in a fixed cell, 7 runs (26 atoms, 108 k-points): from 17 s (2 steps) to 33 s (5 steps) on 16 vCPUs (AMD EPYC), summing to 2.8 min.", "r²SCAN single point with band energies, 3 runs (26 atoms, 30 k-points, bands at 48 k-points): 10 to 11 s each on 16 vCPUs (AMD EPYC), summing to 31 s.", "Together these used 52 vCPU-minutes."]}}